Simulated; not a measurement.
{"formula": "K2WO4", "space_group": "C2/m", "property": "spin–orbit splittings at the band edges", "method": {"name": "r²SCAN with spin–orbit coupling", "program": "dft", "known_error": "In our tests on 11 semiconductors with no atom heavier than tellurium, r²SCAN's split-off energies were typically 5% under the measured ones (in Carrier and Wei, arXiv:cond-mat/0403409), while its gaps are usually too narrow, and its spin splittings have had only one test against measurement (Sakano et al., arXiv:1205.3005)."}, "notes": ["The bands, and so the gap, were made self-consistent with spin–orbit coupling, with no atom moved.", "The crystal has an inversion, which with time reversal keeps every level twofold, so no band's spins are split.", "Coordinates of k are in the reciprocal axes of the conventional cell.", "The remaining notes are on the crystal's structure and ground state.", "In a wide-gap oxide of Ti, V, Nb, Ta, Mo or W, the gap in r²SCAN is typically 0 to 15% below the measured edge of absorption, by our tests."], "values": {"r²SCAN_gap_without_the_coupling_eV": 5.24, "r²SCAN_gap_with_the_coupling_eV": 5.24, "valence_top_at": "zone-boundary point k = (1, 0, −0.5)", "conduction_bottom_at": "Γ", "valence_spin_splitting_meV": 0, "valence_spin_splitting_coefficient_α_eV_Å": 0, "conduction_spin_splitting_meV": 0, "conduction_spin_splitting_coefficient_α_eV_Å": 0}, "structure": {"cell": {"a": 12.377, "b": 6.088, "c": 7.536, "beta": 115.78}, "sites": [["K", "4i", 0.0084, 0, 0.2337], ["K", "4i", 0.3448, 0, 0.2528], ["W", "4i", 0.3244, 0, 0.774], ["O", "4i", 0.1674, 0, 0.6158], ["O", "4i", 0.4125, 0, 0.6394], ["O", "8j", 0.1424, 0.2615, 0.0749]], "relaxed_in": "r²SCAN", "starting_structure": "a measured one from the Crystallography Open Database"}, "ground_state": {"method": "r²SCAN", "program": "dft", "energy_above_hull_meV_per_atom": 0, "magnetic_order": "none"}, "notes_on_the_results": {"notes": ["Without the coupling, neither edge is a threefold level that lies clear of the other bands, so no split-off energy is given."]}, "run_times": {"this_property": ["r²SCAN+SOC single point with band energies (14 atoms, 36 k-points, with a search for the band edges over many further k-points): 10 s on 16 vCPUs (AMD EPYC)."]}}